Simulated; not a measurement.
{"formula": "LaY2ZrN4", "space_group": "P2/m", "property": "orbital make-up of the electronic states", "method": {"name": "r²SCAN, with Löwdin's projections of the states", "program": "our DFT code", "known_error": "In our tests on 61 crystals, our DFT code and VASP agreed within 0.05 eV on a centre and 1 point on a share nine times in ten, but another choice of orbitals often changes a share by 10 to 60% of itself, and typically moves a centre by 0.1 eV, or by 0.3 for an early metal's d and 0.7 for a metal's p."}, "notes": ["Our DFT code projects the states on free atoms' orbitals, made orthogonal by Löwdin's method, and our own script averages over energy, so counts and shares are approximate.", "A shell's centre is the mean energy of the middle 80% of its filled states, over all its element's atoms, and its marks are the means around their 10% and 90% points. Its count includes its share of the bonds, so a formally empty shell has one too.", "What a shell has below the lowest energy that is counted, as in the 2s bands of N, O and F, is left out, so its count can be short.", "Energies are from the Fermi level, and states are counted down to −12 eV. A shell may have gaps between its marks, so its centre is a mean and needn't be a level. Weight in a distant band can pull a mark far out, and the centre too.", "Densities of states are of both spins, and are converged to about 5%, except beside narrow peaks and in dips. Those at the Fermi level are averaged over about 0.1 eV, so beside a steep edge they take in its tail.", "The rest of the states lies in shells that aren't named, such as most elements' outer s, or in no orbital, as between the atoms. Most metals' empty p shells aren't projected on, so their neighbours' counts and shares take in part of that weight.", "The d shells of La and Y are wide enough to take in part of the neighbours' states, so their weight in the filled states and at the Fermi level can be too high.", "The f shell of La is empty in the free atom, so its count is mixed in from other states, and its weight in the filled states and at the Fermi level depends much on the projection."], "values": {"filled_shells": {"La 5d": {"electrons_per_atom": 1.6, "centre_eV": -3.44, "lower_mark_eV": -4.9, "upper_mark_eV": -1.4}, "La 4f": {"electrons_per_atom": 0.2, "centre_eV": -2.74, "lower_mark_eV": -4.3, "upper_mark_eV": -1.2}, "Y 4d": {"electrons_per_atom": 1.5, "centre_eV": -3.28, "lower_mark_eV": -4.8, "upper_mark_eV": -1.1}, "Zr 4d": {"electrons_per_atom": 2.1, "centre_eV": -3.57, "lower_mark_eV": -4.8, "upper_mark_eV": -1.2}, "N 2p": {"electrons_per_atom": 4.1, "centre_eV": -3.4, "lower_mark_eV": -4.7, "upper_mark_eV": -2.2}}, "states_at_the_fermi_level_per_eV_per_atom": 0.16, "mean_states_per_eV_per_atom_in_ranges_from_the_fermi_level": {"−1.5 to 0 eV": 0.083, "−0.3 to 0 eV": 0.15, "0 to 0.3 eV": 0.2, "0 to 1.5 eV": 0.28}, "shares_at_the_fermi_level_percent": {"Y 4d": 35, "Zr 4d": 26, "N 2p": 18, "La 5d": 15, "La 4f": 3, "the rest": 2}, "states_at_the_fermi_level_per_eV_per_atom_of_its_element": {"La 5d": 0.2, "La 4f": 0.042, "Y 4d": 0.23, "Zr 4d": 0.34, "N 2p": 0.059}}, "structure": {"cell": {"a": 5.97, "b": 3.457, "c": 6.071, "beta": 109.26}, "sites": [["La", "1a", 0, 0, 0], ["Y", "1e", 0.5, 0.5, 0], ["Y", "1g", 0.5, 0, 0.5], ["Zr", "1f", 0, 0.5, 0.5], ["N", "2m", 0.2415, 0, 0.7306], ["N", "2n", 0.249, 0.5, 0.2758]], "relaxed_in": "r²SCAN", "starting_structure": "a calculated one from the Alexandria database"}, "ground_state": {"method": "r²SCAN", "program": "our DFT code", "energy_above_hull_meV_per_atom": 89, "magnetic_order": "none"}, "notes_on_the_results": {"notes": ["Within 1.5 eV of the Fermi level the density of states, per eV and atom and averaged over about 0.1 eV, is highest (0.43) at the upper end of that range. Within 1.5 eV of the Fermi level it is lowest (0.003) at −1.45 eV."]}, "run_times": {"this_property": ["Our DFT code, r²SCAN single point with density of states (8 atoms, 420 k-points, 2,736-point k-mesh for the density of states): 18 s on 16 vCPUs (AMD EPYC)."]}}